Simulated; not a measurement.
{"formula": "CaAu2", "space_group": "P6_3/mmc", "property": "electric field gradients and quadrupole couplings", "method": {"name": "r²SCAN", "program": "dft", "known_error": "These runs use's own PAW data, which differ from the ground state's."}, "notes": ["The gradients are for atoms at rest. Vzz is the tensor's principal value of largest size. A coupling is the size of eQVzz/h, for the isotope's tabulated quadrupole moment Q (Stone, IAEA, INDC(NDS)-0833, 2021).", "Spin–orbit coupling is left out, which can move the gradients at and beside Au. In our tests it moved some heavy elements' by next to nothing, and Bi's in Bi₂Se₃ by over half."], "caution": "Some of these results are doubtful; see the notes after them.", "values": {"sites": {"Ca": {"Vzz_1e21_V_per_m2": 0.41, "asymmetry": 0.0, "isotope": "43Ca", "quadrupole_coupling_size_MHz": 0.408, "highest_NQR_line_MHz": 0.087}, "Au": {"Vzz_1e21_V_per_m2": 18.9, "asymmetry": 0.0, "Vzz_axis": "along c", "isotope": "197Au", "quadrupole_coupling_size_MHz": 250, "highest_NQR_line_MHz": 125}}}, "structure": {"cell": {"a": 4.677, "c": 7.157}, "sites": [["Ca", "2b", 0, 0, 0.25], ["Au", "4f", "1/3", "2/3", 0.027]], "relaxed_in": "r²SCAN", "starting_structure": "a calculated one from the Alexandria database"}, "ground_state": {"method": "r²SCAN", "program": "dft", "energy_above_hull_meV_per_atom": 14, "magnetic_order": "none"}, "notes_on_the_results": {"notes": ["By Löwdin's projections in the DFT code, Au's d orbitals hold 9.75 electrons, and dxy + dx²−y² − (dxz + dyz)/2 − dz² is −0.03, with z along the axis of Vzz. These counts move charge from anions to cations, so they compare only between sites with like neighbours, and to about 0.03 electron. A positive imbalance makes Vzz more positive, but uneven p orbitals, which aren't counted, often outweigh it.", "The gradient at Au is less sure than the known error says. Those of linear gold(I) were 11 to 38% too small, and those of square-planar gold(III) up to 1.9 mm/s off, most of all where the measured one is near zero.", "At Ca, a coarser mesh of k-points may change the gradient by up to a quarter, or by 0.04 × 10²¹ V/m² where it is small.", "The remaining notes are on the crystal's structure and ground state.", "The crystal lies 14 meV per atom above another structure of this formula, a measured one (COD 1510368) in space group Imma."]}, "run_times": {"this_property": ["r²SCAN single point with electric field gradients (6 atoms, 3,600 k-points): 25 s on 4 vCPUs (Intel Xeon).", "r²SCAN single point with electric field gradients on a coarser k-mesh as a check (6 atoms, 1,764 k-points): 20 s on 4 vCPUs (Intel Xeon).", "r²SCAN single point (6 atoms, 847 k-points): 13 s on 4 vCPUs (AMD EPYC).", "Together these used 3.9 vCPU-minutes."]}}